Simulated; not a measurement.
{"series": "Binding of L, with a charge of −1, to give Cu(II) with 3 × L, at a net charge of −1", "what_changes": "the ligand L", "about": "These values are gathered from the members' own records, and the series may have further members that aren't given here. A pair of members is compared in the methods that have both. The methods disagree on it if two put it in opposite orders, each by more than any stated margin, and it's otherwise too close to tell if one is within that margin. Signs are counted likewise. A percentage is null where the mean size is within the margin. Agreement between methods doesn't show that they're right.", "quantities": [{"quantity": "log₁₀ K of binding, with 12 outer waters", "methods_and_checks": ["Single points in def2-TZVPD and SMD water, with any CCSD(T) in a local approximation (DLPNO) and near its basis limit, on B3LYP-D4's structures and vibrations of the lowest forms that a learned potential proposed, at 25 °C. Any CCSD(T) has ωB97M-V's outer waters. All methods share their arrangements, which scatter by about 6 kJ/mol a solute, so small differences between members may be chance. Against 553 binding constants that were measured, or follow from measured constants, ωB97M-V's values with 12 outer waters were 2.5 powers of ten off on average (50% of their mean size), with a mean error of +1.8. The other methods' average misses were: PBE0-D3(BJ) 3.3, r²SCAN-D4 2.9, CCSD(T) 2.5 (on 131). Between like-charged cases that differ only in the ion or the ligand, the 2741 changes were off by 67% of their measured mean size, and 92% of the 1754 of a power of ten or more had the right sign. Within one oxidation state, the 2708 changes were off by 67% of their measured mean size, and 92% of the 1736 of a power of ten or more had the right sign. The check of ωB97M-V, whose marks were 2 powers of ten, 50% and 85%, was missed."], "members": [{"member": "acetate, as C₂H₃O₂⁻", "note": "[Cu(C₂H₃O₂)₂(H₂O)₃] + C₂H₃O₂⁻ ⇌ [Cu(C₂H₃O₂)₃(H₂O)₂]⁻ + H₂O.", "ωB97M-V": 2.6, "PBE0-D3(BJ)": 2.3, "r²SCAN-D4": 2.0}, {"member": "fluoride, as F⁻", "note": "[CuF₂(H₂O)₄] + F⁻ ⇌ [CuF₃(H₂O)₃]⁻ + H₂O. Its record lists a doubt.", "ωB97M-V": -1.0, "PBE0-D3(BJ)": -0.8, "r²SCAN-D4": -0.7}, {"member": "glycinate, as C₂H₄NO₂⁻", "note": "[Cu(C₂H₄NO₂)₂(H₂O)₂] + C₂H₄NO₂⁻ ⇌ [Cu(C₂H₄NO₂)₃]⁻ + 2 H₂O.", "ωB97M-V": -0.1, "PBE0-D3(BJ)": 1.7, "r²SCAN-D4": 0.7}, {"member": "nitrate, as NO₃⁻", "note": "[Cu(NO₃)₂(H₂O)₄] + NO₃⁻ ⇌ [Cu(NO₃)₃(H₂O)₃]⁻ + H₂O.", "ωB97M-V": 0.7, "PBE0-D3(BJ)": 0.5, "r²SCAN-D4": 1.6}, {"member": "peroxide, as HO₂⁻", "note": "[Cu(HO₂)₂(H₂O)₃] + HO₂⁻ ⇌ [Cu(HO₂)₃(H₂O)₂]⁻ + H₂O.", "ωB97M-V": 1.1, "PBE0-D3(BJ)": 1.2, "r²SCAN-D4": 0.5}, {"member": "phosphate, as H₂PO₄⁻", "note": "[Cu(H₂PO₄)₂(H₂O)₃] + H₂PO₄⁻ ⇌ [Cu(H₂PO₄)₃(H₂O)₂]⁻ + H₂O. Its record lists a doubt.", "ωB97M-V": 2.0, "PBE0-D3(BJ)": 2.5, "r²SCAN-D4": 1.8}], "agreement": {"margin": 0.5, "all methods": {"on_each_member's_sign": {"agree": 3, "disagree": 0, "too_close_to_tell": 3}, "on_each_pair's_order": {"agree": 9, "disagree": 2, "too_close_to_tell": 4}}, "PBE0-D3(BJ) against ωB97M-V": {"on_each_member's_sign": {"agree": 4, "disagree": 0, "too_close_to_tell": 2}, "on_each_pair's_order": {"agree": 11, "disagree": 1, "too_close_to_tell": 3}, "mean_difference": 0.35, "mean_absolute_difference_as_percent_of_the_mean_size": 41.3, "mean_absolute_difference_in_changes_between_members_as_percent_of_their_mean_size": 51.4}, "r²SCAN-D4 against ωB97M-V": {"on_each_member's_sign": {"agree": 4, "disagree": 0, "too_close_to_tell": 2}, "on_each_pair's_order": {"agree": 10, "disagree": 0, "too_close_to_tell": 5}, "mean_difference": 0.1, "mean_absolute_difference_as_percent_of_the_mean_size": 45.3, "mean_absolute_difference_in_changes_between_members_as_percent_of_their_mean_size": 49.4}}}, {"quantity": "log₁₀ K of binding, with no outer waters", "methods_and_checks": ["Single points in def2-TZVPD and SMD water, with any CCSD(T) in a local approximation (DLPNO) and near its basis limit, on B3LYP-D4's structures and vibrations of the lowest forms that a learned potential proposed, at 25 °C. Each species' form was chosen by ωB97M-V, allowing for outer waters, and so needn't be its lowest without them, or in another method. Against 553 binding constants that were measured, or follow from measured constants, ωB97M-V's values with no outer waters were 9.3 powers of ten off on average (185% of their mean size), with a mean error of +9.3. The other methods' average misses were: PBE0-D3(BJ) 10.0, r²SCAN-D4 10.1, LC-ωPBE-D3(BJ) 10.4, CCSD(T) 9.1 (on 188). Between like-charged cases that differ only in the ion or the ligand, the 2741 changes were off by 121% of their measured mean size, and 93% of the 1754 of a power of ten or more had the right sign. Within one oxidation state, the 2708 changes were off by 120% of their measured mean size, and 93% of the 1736 of a power of ten or more had the right sign. The check of ωB97M-V, whose marks were 2 powers of ten, 50% and 85%, was missed."], "members": [{"member": "acetate, as C₂H₃O₂⁻", "note": "[Cu(C₂H₃O₂)₂(H₂O)₃] + C₂H₃O₂⁻ ⇌ [Cu(C₂H₃O₂)₃(H₂O)₂]⁻ + H₂O.", "ωB97M-V": 4.0, "PBE0-D3(BJ)": 3.9, "r²SCAN-D4": 4.8, "LC-ωPBE-D3(BJ)": 3.8}, {"member": "fluoride, as F⁻", "note": "[CuF₂(H₂O)₄] + F⁻ ⇌ [CuF₃(H₂O)]⁻ + 3 H₂O. Its record lists a doubt.", "ωB97M-V": 11.0, "PBE0-D3(BJ)": 12.3, "r²SCAN-D4": 12.1, "LC-ωPBE-D3(BJ)": 12.7}, {"member": "glycinate, as C₂H₄NO₂⁻", "note": "[Cu(C₂H₄NO₂)₂(H₂O)] + C₂H₄NO₂⁻ ⇌ [Cu(C₂H₄NO₂)₃]⁻ + H₂O.", "ωB97M-V": 1.9, "PBE0-D3(BJ)": 2.1, "r²SCAN-D4": 2.1, "LC-ωPBE-D3(BJ)": 2.7}, {"member": "nitrate, as NO₃⁻", "note": "[Cu(NO₃)₂(H₂O)₄] + NO₃⁻ ⇌ [Cu(NO₃)₃(H₂O)₂]⁻ + 2 H₂O.", "ωB97M-V": 2.1, "PBE0-D3(BJ)": 2.0, "r²SCAN-D4": 3.2, "LC-ωPBE-D3(BJ)": 2.6}, {"member": "peroxide, as HO₂⁻", "note": "[Cu(HO₂)₂(H₂O)₃] + HO₂⁻ ⇌ [Cu(HO₂)₃(H₂O)]⁻ + 2 H₂O.", "ωB97M-V": 9.7, "PBE0-D3(BJ)": 10.5, "r²SCAN-D4": 11.2, "LC-ωPBE-D3(BJ)": 10.7}, {"member": "phosphate, as H₂PO₄⁻", "note": "[Cu(H₂PO₄)₂(H₂O)₄] + H₂PO₄⁻ ⇌ [Cu(H₂PO₄)₃(H₂O)₂]⁻ + 2 H₂O. Its record lists a doubt.", "ωB97M-V": 5.2, "PBE0-D3(BJ)": 7.6, "r²SCAN-D4": 6.5, "LC-ωPBE-D3(BJ)": 7.3}], "agreement": {"margin": 0.5, "all methods": {"on_each_member's_sign": {"agree": 6, "disagree": 0}, "on_each_pair's_order": {"agree": 14, "disagree": 0, "too_close_to_tell": 1}}, "PBE0-D3(BJ) against ωB97M-V": {"on_each_member's_sign": {"agree": 6, "disagree": 0}, "on_each_pair's_order": {"agree": 14, "disagree": 0, "too_close_to_tell": 1}, "mean_difference": 0.75, "mean_absolute_difference_as_percent_of_the_mean_size": 14.5, "mean_absolute_difference_in_changes_between_members_as_percent_of_their_mean_size": 24.9}, "r²SCAN-D4 against ωB97M-V": {"on_each_member's_sign": {"agree": 6, "disagree": 0}, "on_each_pair's_order": {"agree": 14, "disagree": 0, "too_close_to_tell": 1}, "mean_difference": 1.0, "mean_absolute_difference_as_percent_of_the_mean_size": 17.7, "mean_absolute_difference_in_changes_between_members_as_percent_of_their_mean_size": 11.5}, "LC-ωPBE-D3(BJ) against ωB97M-V": {"on_each_member's_sign": {"agree": 6, "disagree": 0}, "on_each_pair's_order": {"agree": 14, "disagree": 0, "too_close_to_tell": 1}, "mean_difference": 0.983, "mean_absolute_difference_as_percent_of_the_mean_size": 18.6, "mean_absolute_difference_in_changes_between_members_as_percent_of_their_mean_size": 22.0}}}, {"quantity": "the product's shortest bond from the centre to that ligand, in Å", "methods_and_checks": ["B3LYP-D4 in C-PCM water, with no outer waters. Each species' form was chosen by ωB97M-V, allowing for outer waters, and so needn't be its lowest without them, or in another method."], "members": [{"member": "acetate, as C₂H₃O₂⁻", "note": "In [Cu(C₂H₃O₂)₃(H₂O)₂]⁻.", "B3LYP-D4": 1.987}, {"member": "fluoride, as F⁻", "note": "In [CuF₃(H₂O)]⁻.", "B3LYP-D4": 1.889}, {"member": "glycinate, as C₂H₄NO₂⁻", "note": "In [Cu(C₂H₄NO₂)₃]⁻.", "B3LYP-D4": 2.02}, {"member": "nitrate, as NO₃⁻", "note": "In [Cu(NO₃)₃(H₂O)₂]⁻.", "B3LYP-D4": 1.997}, {"member": "peroxide, as HO₂⁻", "note": "In [Cu(HO₂)₃(H₂O)]⁻.", "B3LYP-D4": 1.945}, {"member": "phosphate, as H₂PO₄⁻", "note": "In [Cu(H₂PO₄)₃(H₂O)₂]⁻.", "B3LYP-D4": 1.952}]}]}